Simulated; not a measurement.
{"formula": "Sr(PF6)F", "space_group": "P-1", "property": "Seebeck coefficient against doping and temperature", "of": {"carriers": "holes"}, "method": {"name": "Boltzmann equation at a constant relaxation time, on HSE06's bands with spin–orbit coupling, as our own script fitted them to its levels and r²SCAN's", "program": "The DFT code and BoltzTraP2 26.3.1", "known_error": "In our only tests with gaps over 1 eV in r²SCAN, on three oxides and TiCoSb, whose gaps reach 2.2 eV, it fell short of all 14 measured coefficients, typically by a third."}, "notes": ["BoltzTraP2 interpolated the bands from 245 k-points that symmetry leaves distinct, and misses further points near the edges by about 1 meV.", "Each mass is that of one parabolic band with as many holes and the same conductivity or Seebeck coefficient.", "While one sign of carrier conducts, the coefficient depends on how the relaxation time changes with energy, and not on its length. The second set of values has scattering in proportion to the density of states, which in doped crystals missed measurements by more, nearly always falling short, and sometimes had the wrong sign.", "The highest power factor is sought among the dopings of 10¹⁷ to 10²¹ per cm³ that give the coefficient the carriers' own sign, and leave the Fermi level within 0.5 eV of the gap.", "Doping only moves the Fermi level in the static crystal's bands, which is crude at 10²¹ per cm³. Phonon drag and polarons are left out, and whether the crystal can be so doped or so heated isn't calculated.", "The remaining notes are on the crystal's structure and ground state.", "The gap of a halide in r²SCAN is typically 25 to 35% too narrow, by our tests."], "caution": "Some of these results are doubtful; see the notes after them.", "values": {"net_doping_per_cm3": [1e+18, 1e+19, 1e+20, 1e+21], "seebeck_coefficient_microvolt_per_K": {"300 K": [707, 508, 308, 91], "600 K": [740, 541, 342, 139], "900 K": [780, 582, 383, 186]}, "seebeck_coefficient_with_scattering_by_density_of_states_microvolt_per_K": {"300 K": [734, 536, 335, 107], "600 K": [740, 542, 342, 128], "900 K": [764, 566, 367, 163]}, "seebeck_coefficient_by_axis_microvolt_per_K": {"best conducting": {"300 K": [707, 508, 308, 91], "600 K": [740, 541, 342, 138], "900 K": [779, 581, 382, 185]}, "second": {"300 K": [751, 555, 365, 269], "600 K": [948, 750, 550, 342], "900 K": [954, 755, 556, 352]}, "third": {"300 K": [798, 601, 404, 227], "600 K": [926, 728, 530, 333], "900 K": [952, 754, 555, 353]}}, "conductivity_over_relaxation_time_1e18_per_ohm_m_s": {"300 K": [0.0097, 0.097, 0.96, 9.0], "600 K": [0.0071, 0.071, 0.7, 6.0], "900 K": [0.0047, 0.047, 0.46, 4.0]}, "conductivity_over_relaxation_time_by_axis_1e18_per_ohm_m_s": {"best conducting": {"300 K": [0.029, 0.29, 2.9, 27], "600 K": [0.021, 0.21, 2.1, 18], "900 K": [0.014, 0.14, 1.4, 12]}, "second": {"300 K": [9.4e-06, 9.4e-05, 0.00093, 0.011], "600 K": [2.6e-05, 0.00026, 0.0026, 0.033], "900 K": [4.2e-05, 0.00042, 0.0043, 0.047]}, "third": {"300 K": [7.5e-06, 7.5e-05, 0.00076, 0.0089], "600 K": [1.7e-05, 0.00017, 0.0018, 0.022], "900 K": [2.7e-05, 0.00027, 0.0028, 0.03]}}, "fermi_level_below_the_valence_band_top_eV": {"300 K": [-0.17, -0.11, -0.05, 0.03], "600 K": [-0.38, -0.26, -0.14, 0.0], "900 K": [-0.61, -0.43, -0.25, -0.06]}, "conductivity_mass_in_electron_masses": {"300 K": [2.9, 2.9, 2.9, 3.1], "600 K": [3.9, 4.0, 4.0, 4.7], "900 K": [6.0, 6.0, 6.1, 7.0]}, "seebeck_mass_in_electron_masses": {"300 K": [5.2, 5.2, 5.0, 3.2], "600 K": [3.4, 3.4, 3.3, 2.7], "900 K": [3.1, 3.1, 3.0, 2.8]}, "highest_power_factor_over_relaxation_time_1e10_W_per_m_K2_s": {"300 K": 13, "600 K": 13, "900 K": 14}, "doping_at_that_power_factor_per_cm3": {"300 K": 4e+20, "600 K": 5e+20, "900 K": 9e+20}, "seebeck_coefficient_at_that_power_factor_microvolt_per_K": {"300 K": 190, "600 K": 194, "900 K": 196}, "gap_of_these_bands_eV": 9.16}, "structure": {"cell": {"a": 4.607, "b": 7.026, "c": 7.57, "alpha": 104.43, "beta": 85.76, "gamma": 98.12}, "sites": [["Sr", "2i", 0.2377, 0.3163, 0.3312], ["P", "2i", 0.3371, 0.1857, 0.8135], ["F", "2i", 0.1187, -0.0138, 0.8257], ["F", "2i", 0.2, 0.1795, 0.6202], ["F", "2i", 0.0979, 0.319, 0.9214], ["F", "2i", 0.2556, 0.6031, 0.5882], ["F", "2i", 0.441, 0.619, 0.2031], ["F", "2i", 0.5268, 0.8084, 0.9934], ["F", "2i", 0.4216, -0.0483, 0.2928]], "relaxed_in": "r²SCAN", "starting_structure": "a guess, made by putting other elements into another crystal's structure, and relaxing or resizing it with learned potentials"}, "ground_state": {"method": "r²SCAN", "program": "dft", "energy_above_hull_meV_per_atom": 0, "magnetic_order": "none"}, "notes_on_the_results": {"notes": ["The bands are r²SCAN's, corrected by a fit to HSE06's own levels at 40 k-points. Near the edges the fit misses a point that is left out of it by about 1 meV, on average.", "The bands have a gap of 9.16 eV, against a gap of 7.80 eV in r²SCAN with spin–orbit coupling.", "Within 0.3 eV of their top, the valence bands have maxima at the zone-boundary point k = (0, 0, 0.5) (one valley), at Γ (one valley, 0.15 eV lower) and at a point near k = (0.15, 0.12, −0.13) (2 valleys, 0.27 eV lower). Here k is in the reciprocal axes of the conventional cell. Valleys with a barrier of under 15 meV between them count as one.", "The values without an axis are for grains of all orientations side by side. In so low a symmetry the axes are the conductivity's principal ones, which are found anew at each doping and temperature. It can conduct under 5% as well along the second and along the third as it does at best, so the coefficient there is of little use.", "The remaining notes are on the crystal's structure and ground state.", "The crystal's relaxation moved far from the starting structure."]}, "run_times": {"this_property": ["r²SCAN+SOC single point with band energies, 6 runs (18 atoms, 45 k-points): from 13 s (bands at 7 k-points) to 37 s (bands at 91 k-points) on 16 vCPUs (AMD EPYC), summing to 2.5 min.", "Gaussian-process model of a hybrid's correction to the bands, 3 runs: 1 to 3 s each on 4 vCPUs (Intel Xeon), summing to 5 s.", "HSE06+SOC single point with band energies, 2 runs (18 atoms, 18 k-points, light settings): 72 s (bands at 12 k-points) and 2.1 min (bands at 18 k-points) on 16 vCPUs (AMD EPYC).", "BoltzTraP2, band interpolation and Boltzmann transport (18 atoms, 11 bands, 245 irreducible k-points): 8 s on 4 vCPUs (Intel Xeon).", "BoltzTraP2, band interpolation and search for valleys (18 atoms, 11 bands, 245 irreducible k-points): 4 s on 4 vCPUs (Intel Xeon).", "Together these used 93 vCPU-minutes."]}}